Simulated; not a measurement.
{"formula": "KPd2P2", "space_group": "C2/m", "property": "Bader charges", "method": {"name": "r²SCAN, with Bader's analysis of the density", "program": "our DFT code", "known_error": "In our tests on over 100 crystals, our DFT code's and VASP's mean charges of an element differed by 0.01 e in the median, and by about 0.3 e at most, in perchlorates, where our DFT code's match a calculation with all the electrons."}, "notes": ["A Bader charge is not an oxidation state: in a salt it's usually smaller, and in an alloy it also counts how the atoms share the space.", "Our own script averages the atoms' charges, and gives any maximum of the density on a bond between two like atoms of a non-metal or metalloid to those atoms.", "Electrons between the atoms, as in an electride, count as an atom's unless the density has a maximum there."], "values": {"mean_charges_e": {"K": 0.82, "Pd": -0.12, "P": -0.29}, "mean_basin_volumes_Å3": {"K": 22.9, "Pd": 20.5, "P": 24.2}}, "structure": {"cell": {"a": 5.428, "b": 7.006, "c": 6.35, "beta": 111.46}, "sites": [["K", "2a", 0, 0, 0], ["Pd", "4h", 0, 0.1948, 0.5], ["P", "4i", 0.3842, 0, 0.6264]], "relaxed_in": "r²SCAN", "starting_structure": "a calculated one from the Alexandria database"}, "ground_state": {"method": "r²SCAN", "program": "our DFT code", "energy_above_hull_meV_per_atom": 1, "magnetic_order": "none"}, "run_times": {"this_property": ["Our DFT code, r²SCAN single point with Bader charges (5 atoms, 800 k-points): 13 s on 4 vCPUs (AMD EPYC)."]}}